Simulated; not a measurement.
{"defect": "a dangling bond on Ge, backed by three O", "place": "5.9 Å into the amorphous GeO₂ from interface 2, Ge(111) under GeO₂", "stack": "GeO₂ on Ge(111)", "series": ["the dangling bonds of one stack, in a stack of GeO₂ on Ge(111)"], "model": "The clean cell has 187 atoms and is 12.0 × 10.6 Å in the plane. It repeats 16 Å of Ge and 12 Å of amorphous GeO₂, with no vacuum. In the plane the Ge has r²SCAN's lattice constant (a = 5.677 Å). The film is one small, fully bonded network of about 3.7 g/cm³, which stands in for the glass. The channel's atoms with one, two and three bonds to O number 7, 0 and 1 at interface 1, and 7, 0 and 1 at interface 2. The cell is one of 48 networks that were annealed by switching bonds under a model of springs, with four H atoms on chosen sorts of site. The learned potential PET-MAD relaxed the lowest, and r²SCAN chose among eight for a low energy, a clean gap, a small field in the channel and a usual density. The cell was aged until 47 anneals and pushes with PET-MAD proposed nothing that r²SCAN put 0.01 eV lower. r²SCAN then relaxed its atoms and its period. A real interface has many local structures, and this is only one.", "method": "Plane-wave PAW DFT in our DFT code, with waves that fade out about a cutoff of 510 eV and end at 561, the one k-point (¼, ¼, ¼) and 0.01 eV of Gaussian smearing. The meta-GGA r²SCAN and the screened hybrid HSE06 each relaxed all the atoms, at a fixed lattice. The learned potential PET-MAD, which knows no charge, relaxed 12 starts near this site and proposed 4 forms. Rough neutral single points, and then the relaxed states' orbitals, suggested which charges could be stable with the Fermi level between about -1.5 and 1.9 eV on HSE06's scale below. No charge past ±4 was tried, nor past ±2 in a cell that differs from the clean one only by an O atom or an added H. r²SCAN relaxed the likeliest forms, and some that were built by rule, with the charge +1, 0 or −1. HSE06 relaxed the lowest of them and further starts, with the charge +1, 0 or −1. Each charge's lowest state was then solved again, in every functional, with a free spin and a search for lower electronic states. A charge counts only if it stays at the defect. Its periodic images are removed by this study's own solution of Komsa and Pasquarello's model, with a Gaussian charge and a fitted dipole between layers of calculated permittivity, lined up at the far atoms. As a check, HSE06 relaxed each state again in a cell of twice the area, without that search. A layer's band edges are calculated apart, in the same functional on a k-mesh, and lined up by the potential at its inner atoms. They are the bulk material's, and lack a thin layer's confinement, though a monolayer's are those of the lone sheet. A crystal's have r²SCAN's shift from spin–orbit coupling, which nothing else has, and a glass's lie in the tails of its bands. No energy has vibrations or temperature.", "known_errors": "Against 10 measured levels of dangling bonds at Si and SiC under SiO₂, HSE06 was 0.58 eV off on average (28% of the gap). That failed our check, as it did no better between like cases than predicting no change. On Si its +1/0 levels were on average 0.31 eV too low (28%), and its 0/−1 levels 0.13 eV too high (12%). On SiC those of a C adatom over a second-layer C, which may not be the measured centre, were 2.01 eV too high (62%). Against 46 measured levels of main-group defects in bulk crystals, placed in the middle of such stacks' channels, HSE06 gave a value for 43, and was 0.13 eV off on average (7% of the gap). That missed our marks, but beat predicting no change between like cases. Against 24 measured levels of transition metals placed likewise, HSE06 was 0.18 eV off on average (13% of the gap). That passed our check. Against 9 measured levels in insulators, which are less surely assigned, HSE06 gave a value for 7, and was 0.54 eV off on average (8% of the insulator's calculated gap), mostly too low. That missed our marks, but beat predicting no change between like cases. Against 36 measured valence offsets at insulators, HSE06 was 0.73 eV off on average (36% of their size), mostly too low. That missed our marks, but beat predicting no change between like cases. HSE06's isotropic hyperfine couplings were a median of 22% from 9 measured ones. That missed our marks, but beat predicting no change between like cases. This stack's HSE06 barrier for holes from Ge into amorphous GeO₂, as a mean over its interfaces, is 0.59 eV (15%) under the median of 3 laboratories' measurements, which span 0.9 eV. A 4×4 k-mesh moved r²SCAN's formation energies of seven defects by up to 0.03 eV (about 1%) in a stack on Si that is 12 Å wide, and a Si vacancy's by 0.18 eV (about 5%) in one of 11 Å. The search for forms had one round unless the method says two, and it can miss a lower one, above all in a glass. After one round, a harder search put some charge over 0.1 eV lower in r²SCAN in 18 of 70 random defects, by 0.55 eV on average (19% of those formation energies) and up to 1.3. After two, a third round did so in 8 of 50 others, by 0.47 eV on average (23% of those formation energies) and up to 1.0. A state with fewer than two unpaired electrons had our DFT code's light search for lower electronic states, and its standard one lowered none of 180 such states. In 139 defects, VASP's r²SCAN levels on the same structures differed by 0.02 eV on average (0.8% of the first layer's HSE06 gap).", "notes": ["It was made by taking an H atom off, so its formation energy counts from the passivated site.", "The defect may have further levels in its own layer's wider gap, since a charge whose orbital lies in the bands of Ge can't be kept on it here.", "In charge +1 it lies 5.0 Å into the amorphous GeO₂ from interface 1, Ge(111) under GeO₂."], "conventions": "Edges, levels and orbitals count from each functional's own valence edge of Ge, where that layer comes nearest to the defect. A formation energy has the Fermi level there, and exchanges atoms with H₂ molecules. Atoms keep their numbers in the clean stack. The near atoms' places count from the defect's centre, with z across the layers. Each is at its periodic image nearest that, so a bond may cross the cell's edge. An IAO charge is an atom's charge in our DFT code's intrinsic atomic orbitals. A distortion includes any shift of whole layers against each other, which so small a cell can exaggerate.", "the_site_in_the_clean_stack_in_HSE06": {"atoms": [{"atom": "H94", "bonds_angstrom": ["Ge 1.507"], "iao_charge": -0.08}, {"atom": "Ge93", "bonds_angstrom": ["H 1.507", "O 1.745", "O 1.752", "O 1.769"], "bond_angles_degrees": [104.0, 106.7, 108.4, 109.9, 113.1, 114.3], "iao_charge": 1.41}]}, "band_edges_eV": {"HSE06": {"Ge": {"valence": 0.0, "conduction": 0.67}, "amorphous GeO₂": {"valence": -3.35, "conduction": 1.84}}, "HISS": {"Ge": {"valence": 0.0, "conduction": 0.93}, "amorphous GeO₂": {"valence": -3.85, "conduction": 2.43}}, "TASK": {"Ge": {"valence": 0.0, "conduction": 0.73}, "amorphous GeO₂": {"valence": -2.93, "conduction": 2.3}}, "r²SCAN": {"Ge": {"valence": 0.0, "conduction": 0.26}, "amorphous GeO₂": {"valence": -2.69, "conduction": 1.25}}, "G₀W₀ from HSE06, in the bulk crystal, on HSE06's scale, with no like correction to the defect's levels": {"known_error": "G₀W₀'s edges aren't shown to be better than the hybrids'.", "Ge": {"valence": -0.51, "conduction": 0.27}}}, "lowest held charges as the Fermi level rises through the gap of Ge": {"HSE06": ["+1", "0", "−1"], "HISS": ["+1", "0", "−1"], "TASK": ["+1", "0", "−1"], "r²SCAN": ["+1", "0", "−1"]}, "charge_transition_levels": [{"charges": "+1/0", "eV": {"HSE06": 0.42, "HISS": 0.47, "TASK": 0.09, "r²SCAN": 0.13}, "against Ge": {"in the gap": ["HSE06", "HISS", "TASK", "r²SCAN"]}, "in_HSE06": {"both_charges_can_be_the_lowest": true, "mass_weighted_distortion_angstrom_root_u": 14.1, "note": "The two charges differ in their bonds, so the distortion and any relaxation energy include that rebonding, which may have a barrier.", "from the edges of Ge, eV": {"over_valence": 0.42, "under_conduction": 0.24}, "from the edges of amorphous GeO₂, eV": {"over_valence": 3.77, "under_conduction": 1.41}, "eV in a cell of twice the area": 0.38}}, {"charges": "0/−1", "eV": {"HSE06": 0.5, "HISS": 0.8, "TASK": 0.38, "r²SCAN": 0.22}, "against Ge": {"in the gap": ["HSE06", "HISS", "TASK", "r²SCAN"]}, "in_HSE06": {"both_charges_can_be_the_lowest": true, "mass_weighted_distortion_angstrom_root_u": 4.2, "from the edges of Ge, eV": {"over_valence": 0.5, "under_conduction": 0.16}, "from the edges of amorphous GeO₂, eV": {"over_valence": 3.85, "under_conduction": 1.34}, "at the fixed atoms of charge −1": {"relaxation_energy_eV": 0.94}, "eV in a cell of twice the area": 0.51}}], "U = E(q+1) + E(q−1) − 2E(q), in eV, by q": {"0": {"HSE06": 0.08, "HISS": 0.33, "TASK": 0.29, "r²SCAN": 0.09}}, "charge_states": [{"charge": "+1", "formation_energy_eV": {"HSE06": 0.93, "HISS": 1.02, "r²SCAN": 1.15}, "in_HSE06": {"net_spin_moment_mu_B": 0, "atoms": [{"atom": "Ge93", "bonds_angstrom": {"O180": 1.71, "O146": 1.713, "O155": 1.755, "O135": 1.905}, "bond_angles_degrees": [85.6, 106.7, 114.5, 114.6, 115.7, 116.2], "iao_charge": 1.68, "iao_charge_in_the_clean_stack": 1.41}], "new_bonds_angstrom": {"Ge93–O135": 1.9}, "largest_move_of_a_host_atom_angstrom": {"within 5 Å": 1.17, "beyond": 0.91}, "included_correction_for_periodic_images_eV": 0.06, "near_atoms_angstrom": {"Ge93": [0.26, 0.31, -1.08], "O155": [-1.43, 0.5, -0.66], "O146": [0.87, -1.28, -0.9], "O180": [1.3, 1.54, -0.52], "O156": [0.51, 1.79, 2.21], "O135": [-0.33, 0.47, -2.89], "Ge111": [1.44, 2.52, 0.94], "Ge102": [-2.09, 0.64, -2.28], "Ge100": [0.23, -2.81, -1.5], "O177": [-1.06, -3.34, -0.47], "O162": [0.41, -0.33, 4.01], "O147": [-0.52, -2.65, -3.06], "Ge98": [0.97, 1.3, 3.82], "O153": [3.36, -0.96, 2.25], "O187": [-2.93, -0.7, -2.92], "O173": [0.73, 4.09, 0.69], "O181": [3.11, 2.63, 1.34]}}, "change of HSE06's formation energy in a cell of twice the area, eV": 0.04, "higher_forms_without_the_electronic_search": {"r²SCAN": [{"eV_higher": 0.05, "net_spin_moment_mu_B": 0, "new_bonds_angstrom": {"Ge93–O135": 1.91}}]}}, {"charge": "0", "formation_energy_eV": {"HSE06": 1.35, "HISS": 1.49, "r²SCAN": 1.28}, "in_HSE06": {"net_spin_moment_mu_B": 1, "atoms": [{"atom": "Ge93", "bonds_angstrom": {"O155": 1.757, "O146": 1.766, "O180": 1.789}, "bond_angles_degrees": [104.5, 106.0, 108.4], "iao_charge": 1.28, "iao_charge_in_the_clean_stack": 1.41}], "largest_move_of_a_host_atom_angstrom": {"within 5 Å": 0.07, "beyond": 0.03}, "hirshfeld_spins": {"Ge93": 0.6, "O180": 0.13, "O146": 0.11}, "hyperfine_couplings_MHz": [{"atom": "Ge93", "isotope": "Ge-73", "isotropic": -643.5, "principal_values": [-687.9, -622.0, -620.7]}, {"atom": "O155", "isotope": "O-17", "isotropic": -103.7, "principal_values": [-122.4, -94.6, -94.0]}, {"atom": "O146", "isotope": "O-17", "isotropic": -56.5, "principal_values": [-95.6, -37.3, -36.5]}, {"atom": "O180", "isotope": "O-17", "isotropic": -35.3, "principal_values": [-84.0, -11.5, -10.3]}], "localised_orbitals": [{"eV": -1.46, "spin": "up", "filling": 1.0, "share_on_the_near_atoms": 0.68, "largest_shares": {"Ge93": 0.36, "O180": 0.1, "O146": 0.09, "O155": 0.06}}, {"eV": 1.1, "spin": "down", "filling": 0.0, "share_on_the_near_atoms": 0.83, "largest_shares": {"Ge93": 0.46, "O180": 0.11, "O146": 0.09}}], "included_correction_for_periodic_images_eV": 0.0, "near_atoms_angstrom": {"Ge93": [0.0, 0.0, 0.0], "O155": [-1.52, 0.25, -0.84], "O146": [0.83, -1.29, -0.87], "O180": [1.03, 1.45, -0.25], "Ge111": [1.37, 2.59, 1.01], "Ge100": [0.28, -2.8, -1.52], "Ge102": [-1.95, 0.42, -2.51], "O156": [0.44, 2.09, 2.4], "O177": [-1.04, -3.45, -0.57], "O135": [-0.61, 0.49, -3.58], "O162": [0.4, -0.22, 3.98], "O147": [-0.46, -2.64, -3.09], "O153": [3.32, -0.88, 2.28], "Ge98": [0.96, 1.42, 3.9], "O181": [3.06, 2.66, 1.4], "O187": [-2.95, -0.93, -3.01], "O173": [0.78, 4.2, 0.69]}}, "change of HSE06's formation energy in a cell of twice the area, eV": 0.0}, {"charge": "−1", "formation_energy_eV": {"HSE06": 1.85, "HISS": 2.29, "r²SCAN": 1.51}, "in_HSE06": {"net_spin_moment_mu_B": 0, "atoms": [{"atom": "Ge93", "bonds_angstrom": {"O155": 1.859, "O146": 1.882, "O180": 1.937}, "bond_angles_degrees": [92.5, 93.9, 96.2], "iao_charge": 0.83, "iao_charge_in_the_clean_stack": 1.41}], "largest_move_of_a_host_atom_angstrom": {"within 5 Å": 0.35, "beyond": 0.09}, "localised_orbitals": [{"eV": 0.02, "spin": "both", "filling": 1.0, "share_on_the_near_atoms": 0.96, "largest_shares": {"Ge93": 0.54, "O180": 0.15, "O146": 0.13}}], "included_correction_for_periodic_images_eV": 0.14, "near_atoms_angstrom": {"Ge93": [-0.1, -0.15, 0.31], "O180": [0.89, 1.42, -0.23], "O146": [0.79, -1.24, -0.95], "O155": [-1.57, 0.15, -0.79], "Ge111": [1.29, 2.57, 0.95], "Ge102": [-1.92, 0.35, -2.44], "Ge100": [0.28, -2.75, -1.54], "O156": [0.43, 2.25, 2.47], "O177": [-1.07, -3.46, -0.67], "O135": [-0.65, 0.48, -3.62], "O162": [0.43, -0.16, 4.04], "O153": [3.37, -0.86, 2.29], "O147": [-0.41, -2.67, -3.16], "O181": [2.99, 2.65, 1.4], "Ge98": [0.98, 1.49, 3.9], "O187": [-2.93, -0.96, -3.07], "O173": [0.79, 4.24, 0.69]}}, "change of HSE06's formation energy in a cell of twice the area, eV": 0.01}], "agreement_of_the_functionals": {"formation_energies_of_one_sign": "3 of 3"}, "run_times": ["r²SCAN relaxation in our DFT code, 9 runs (186 to 187 atoms): 116 to 808 s each on 16 vCPUs (AMD EPYC, AMD EPYC 9755, Intel Xeon).", "search of the defect's forms with the learned potential PET-MAD (186 atoms): 108 s on 16 vCPUs (Intel Xeon).", "r²SCAN single point with a search for lower states in our DFT code, 4 runs (186 to 187 atoms): 158 to 537 s each on 16 vCPUs (AMD EPYC, Intel Xeon, Intel Xeon 6975P-C, Intel Xeon Platinum 8488C).", "r²SCAN rough single points on the proposed forms in our DFT code (186 atoms): 152 s on 16 vCPUs (AMD EPYC).", "HSE06 relaxation in our DFT code, 3 runs (186 to 187 atoms): 456 to 843 s each on 16 vCPUs (AMD EPYC, Intel Xeon).", "HSE06 single point with a search for lower states in our DFT code (187 atoms): 43 s on one H100.", "HSE06 relaxation in our DFT code (186 atoms): 500 s on 32 vCPUs (AMD EPYC).", "HSE06 single point with a search for lower states in our DFT code, 5 runs (186 atoms): 700 to 9,078 s each on 32 vCPUs (AMD EPYC, Intel Xeon).", "HISS single point with a search for lower states in our DFT code, 3 runs (186 atoms): 756 to 3,481 s each on 32 vCPUs (AMD EPYC).", "HISS single point with a search for lower states in our DFT code (187 atoms): 71 s on one H200.", "TASK single point with a search for lower states in our DFT code, 4 runs (186 to 187 atoms): 157 to 562 s each on 16 vCPUs (AMD EPYC, Intel Xeon).", "HSE06 relaxation in our DFT code (374 atoms): 2,540 s on 60 vCPUs (Intel Xeon).", "HSE06 relaxation in our DFT code, 3 runs (373 atoms): 61 to 86 s each on one H100."]}